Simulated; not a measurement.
{"formula": "La6BO6N3", "space_group": "Cmcm", "property": "dielectric response", "method": {"name": "r²SCAN perturbation theory, at 0 K", "program": "dft", "known_error": "In our tests against measurements, in r²SCAN, electronic permittivities of main-group and closed-shell compounds were typically 4% too high (65 crystals)."}, "notes": ["In our tests on crystals that have gaps under 1.5 eV and no Pb or Bi, the electronic permittivity was up to 40% off.", "The indices and the reflectance, at normal incidence, hold well below the gap and above the vibrations, and the polarisability is by Clausius and Mossotti's relation. A single permittivity is a mean over directions, and the single index and the reflectance follow from the mean electronic permittivity. The principal indices are listed lowest first, and the birefringence is their spread.", "Tensors have x along a and y in the plane of a and b, and a Born tensor is that of the atom at its site's listed position, with a row for each direction of the field. An element's sites are numbered in the structure's order.", "The listed frequencies are harmonic, at Γ and transverse, with each degenerate set given once, and a negative one is imaginary. Stability away from Γ wasn't calculated.", "The remaining notes are on the crystal's structure and ground state.", "The gap in r²SCAN is typically 20 to 30% too narrow, by our tests."], "caution": "Some of these results are doubtful; see the notes after them.", "structure": {"cell": {"a": 3.671, "b": 25.01, "c": 10.969}, "sites": [["La", "4c", 0, 0.0479, 0.25], ["La", "4c", 0, 0.8009, 0.25], ["La", "8f", 0, 0.1872, 0.0689], ["La", "8f", 0, 0.4322, 0.0659], ["B", "4c", 0, 0.6406, 0.25], ["O", "4a", 0, 0, 0], ["O", "4c", 0, 0.4873, 0.25], ["O", "8f", 0, 0.1235, 0.6069], ["O", "8f", 0, 0.2827, 0.0916], ["N", "4c", 0, 0.6993, 0.25], ["N", "8f", 0, 0.389, 0.6341]], "relaxed_in": "r²SCAN", "starting_structure": "a measured one from the Crystallography Open Database"}, "values": {"static_permittivity": null, "electronic_permittivity": 5.1, "ionic_permittivity": null, "refractive_index": 2.26, "principal_refractive_indices": [2.246, 2.251, 2.279], "birefringence": 0.033, "reflectance_below_the_gap": 0.149, "electronic_polarisability_Å3_per_formula_unit": 34.7, "static_permittivity_tensor": null, "electronic_permittivity_tensor": [[5.04, 0, 0], [0, 5.19, 0], [0, 0, 5.07]], "born_charges_e": [{"site": "La1", "mean": 3.83, "tensor": [[4.82, 0, 0], [0, 3.98, 0], [0, 0, 2.69]]}, {"site": "La2", "mean": 4.38, "tensor": [[3.62, 0, 0], [0, 4.73, 0], [0, 0, 4.8]]}, {"site": "La3", "mean": 3.76, "tensor": [[3.88, 0, 0], [0, 3.71, -0.35], [0, -0.32, 3.69]]}, {"site": "La4", "mean": 4.35, "tensor": [[4.33, 0, 0], [0, 4.57, 0.81], [0, 0.87, 4.16]]}, {"site": "B", "mean": 1.21, "tensor": [[-0.42, 0, 0], [0, 2.01, 0], [0, 0, 2.05]]}, {"site": "O1", "mean": -2.75, "tensor": [[-2.93, 0, 0], [0, -3.19, 0.03], [0, -0.25, -2.12]]}, {"site": "O2", "mean": -3.05, "tensor": [[-2.82, 0, 0], [0, -3.43, 0], [0, 0, -2.9]]}, {"site": "O3", "mean": -2.87, "tensor": [[-2.87, 0, 0], [0, -3.18, -0.43], [0, -0.51, -2.56]]}, {"site": "O4", "mean": -2.82, "tensor": [[-2.87, 0, 0], [0, -2.67, 0.35], [0, 0.32, -2.91]]}, {"site": "N1", "mean": -2.82, "tensor": [[-2.43, 0, 0], [0, -3.39, 0], [0, 0, -2.63]]}, {"site": "N2", "mean": -2.83, "tensor": [[-2.39, 0, 0], [0, -2.78, 0.48], [0, 0.39, -3.32]]}], "infrared_active_frequencies_cm-1": [-50, 70, 80, 82, 92, 98, 99, 110, 118, 145, 148, 157, 168, 182, 189, 201, 205, 217, 221, 237, 237, 248, 254, 255, 255, 289, 293, 303, 346, 349, 367, 434, 442, 469, 488, 513, 622, 637, 772, 910, 1100, 1105], "permittivity_that_each_adds": null, "other_optical_frequencies_cm-1": [53, 56, 62, 66, 68, 88, 92, 92, 95, 98, 98, 102, 114, 142, 144, 153, 175, 175, 184, 194, 195, 196, 216, 221, 229, 234, 236, 244, 248, 251, 266, 270, 283, 305, 319, 328, 339, 343, 344, 371, 388, 391, 423, 472, 512, 628, 629, 772, 909, 1110, 1114], "highest_polar_longitudinal_frequency_cm-1": 1131}, "ground_state": {"method": "r²SCAN", "program": "dft", "energy_above_hull_meV_per_atom": 0, "magnetic_order": "none"}, "notes_on_the_results": {"notes": ["The least direct gap is only 1.37 eV in r²SCAN, whose gaps are usually too narrow, so the electronic permittivity and the figures that follow from it may be too large. In our tests r²SCAN's ε∞ was 7% above measurement in GaAs, but 29% in Cu₂O, whose band edge has d states.", "The static permittivity is too unsure to count as a result. A vibration at Γ is imaginary, at 50i cm⁻¹, so in r²SCAN the crystal would distort, unless zero-point motion or heat holds it. The ions' response holds only at a minimum. Moving the atoms along the vibration at 50i cm⁻¹ would lower the space group to Cmc2_1. From the electrons and the real vibrations alone, the static permittivity would be 28.0 along a, 24.2 along b and 23.8 along c, with a mean of 25.3.", "The lowest optical vibration's kinetic energy is 52% La and 47% O, and the highest one's 68% B and 31% N.", "By site, the lowest vibration's kinetic energy is 45% O1 and 42% La1.", "The structure's symmetry forbids piezoelectricity."]}, "run_times": {"this_property": ["r²SCAN DFPT Γ-point phonons, permittivity and Born charges with their ground state (32 atoms, 60 k-points, further k-points of its own for the field's response): 6.2 min on 16 vCPUs (AMD EPYC)."]}}